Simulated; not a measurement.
{"formula": "Zr6AsS2", "space_group": "Pnnm", "property": "electric field gradients and quadrupole couplings", "method": {"name": "r²SCAN", "program": "dft", "known_error": "In our tests on 74 crystals, 83 quadrupole couplings of various elements lay typically 10% from the measured ones, and within 25% four times in five, though small ones can be far off."}, "notes": ["The gradients are for atoms at rest. Vzz is the tensor's principal value of largest size. A coupling is the size of eQVzz/h, for the isotope's tabulated quadrupole moment Q (Stone, IAEA, INDC(NDS)-0833, 2021). A site's number counts its element's sites in the structure's order."], "caution": "Some of these results are doubtful; see the notes after them.", "values": {"sites": {"Zr1": {"Vzz_1e21_V_per_m2": -8.51, "asymmetry": 0.32, "isotope": "91Zr", "quadrupole_coupling_size_MHz": 36.2, "highest_NQR_line_MHz": 10.7}, "Zr2": {"Vzz_1e21_V_per_m2": -5.81, "asymmetry": 0.71, "isotope": "91Zr", "quadrupole_coupling_size_MHz": 24.7, "highest_NQR_line_MHz": 6.86}, "Zr3": {"Vzz_1e21_V_per_m2": 4.76, "asymmetry": 0.53, "isotope": "91Zr", "quadrupole_coupling_size_MHz": 20.2, "highest_NQR_line_MHz": 5.79}, "Zr4": {"Vzz_1e21_V_per_m2": -2.84, "asymmetry": 0.72, "isotope": "91Zr", "quadrupole_coupling_size_MHz": 12.1, "highest_NQR_line_MHz": 3.35}, "Zr5": {"Vzz_1e21_V_per_m2": 4.49, "asymmetry": 0.34, "isotope": "91Zr", "quadrupole_coupling_size_MHz": 19.1, "highest_NQR_line_MHz": 5.61}, "Zr6": {"Vzz_1e21_V_per_m2": -5.13, "asymmetry": 0.15, "isotope": "91Zr", "quadrupole_coupling_size_MHz": 21.8, "highest_NQR_line_MHz": 6.52}, "As": {"Vzz_1e21_V_per_m2": -5.41, "asymmetry": 0.91, "Vzz_axis": "along c", "isotope": "75As", "quadrupole_coupling_size_MHz": 40.7, "highest_NQR_line_MHz": 23.0}, "S1": {"Vzz_1e21_V_per_m2": -1.3, "asymmetry": 0.4, "isotope": "33S", "quadrupole_coupling_size_MHz": 2.18, "highest_NQR_line_MHz": 1.12}, "S2": {"Vzz_1e21_V_per_m2": -0.64, "asymmetry": 0.67, "isotope": "33S", "quadrupole_coupling_size_MHz": 1.08, "highest_NQR_line_MHz": 0.578}}}, "structure": {"cell": {"a": 12.5, "b": 15.264, "c": 3.627}, "sites": [["Zr", "4g", 0.0288, 0.1107, 0], ["Zr", "4g", 0.0842, 0.5798, 0], ["Zr", "4g", 0.3095, 0.7117, 0], ["Zr", "4g", 0.3458, 0.4764, 0], ["Zr", "4g", 0.3776, 0.9183, 0], ["Zr", "4g", 0.4152, 0.2474, 0], ["As", "4g", 0.2548, 0.0878, 0], ["S", "4g", 0.0659, 0.2914, 0], ["S", "4g", 0.1839, 0.8495, 0]], "relaxed_in": "r²SCAN", "starting_structure": "a guess, made by putting other elements into another crystal's structure, and relaxing or resizing it with learned potentials"}, "ground_state": {"method": "r²SCAN", "program": "dft", "energy_above_hull_meV_per_atom": 0, "magnetic_order": "none"}, "notes_on_the_results": {"notes": ["By Löwdin's projections, As's p orbital along the axis of Vzz holds 1.28 electrons, and the two across it 1.27 each on average. These counts move charge from anions to cations, so they compare only between sites with like neighbours, and to about 0.03 electron. In our tests an imbalance of under 0.2 electron followed the gradient poorly.", "At Zr1, Zr2, Zr3, Zr4, Zr5, Zr6, S1 and S2, a coarser mesh of k-points may change the gradient by up to a quarter, or by 0.04 × 10²¹ V/m² where it is small.", "Where the asymmetry is near 1, Vzz's sign and axis say little."]}, "run_times": {"this_property": ["r²SCAN single point with electric field gradients, 2 runs (36 atoms): 49 s (168 k-points) and 50 s (108 k-points) on 16 vCPUs (Intel Xeon).", "r²SCAN single point (36 atoms, 132 k-points): 38 s on 16 vCPUs (AMD EPYC).", "Together these used 37 vCPU-minutes."]}}